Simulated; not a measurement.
{"formula": "K2AcRhO5", "space_group": "Immm", "property": "band gap", "method": {"name": "HSE06, without phonons or spin–orbit coupling", "program": "dft", "known_error": "In our tests HSE06 left no gap in two magnets that are measured to have one of about 1 eV or more."}, "notes": ["The calculation keeps the crystal's symmetry, so it could miss a gap that needs orbitals or charges to order, or atoms to pair.", "Spin–orbit coupling, which is left out, can open a gap in a partly filled 4d or 5d shell.", "The remaining notes are on the crystal's structure and ground state.", "Without a U, r²SCAN can turn an insulating oxide or halide with moments into a metal.", "The magnetic orders were compared without spin–orbit coupling, which is strong on Rh, and can change which is lowest.", "r²SCAN can give a metal moments that are too large, or that the real one lacks, and can choose the wrong order."], "values": {"band_gap_eV": 0.0}, "structure": {"cell": {"a": 3.8, "b": 5.697, "c": 12.761}, "sites": [["K", "4i", 0, 0, 0.2141], ["Rh", "2b", 0, 0.5, 0.5], ["Ac", "2d", 0.5, 0, 0.5], ["O", "2a", 0, 0, 0], ["O", "8l", 0, 0.245, 0.395]], "relaxed_in": "r²SCAN", "starting_structure": "a calculated one from the Alexandria database"}, "ground_state": {"method": "r²SCAN", "program": "dft", "energy_above_hull_meV_per_atom": 18, "band_gap_eV": 0.0, "band_gap_with_spin_orbit_eV": 0.0, "magnetic_order": "antiferromagnetic"}, "run_times": {"this_property": ["HSE06 single point with band energies, 2 runs (18 atoms, 36 k-points, bands at 8 k-points, spin-polarised): 88 to 93 s each on 32 vCPUs (Intel Xeon).", "PBEsol+U single point, 5 runs (18 atoms, 15 k-points, spin-polarised): 17 to 38 s each on 4 vCPUs (Intel Xeon), summing to 1.9 min.", "PBEsol+U search for the lowest filling of the orbitals (18 atoms, 15 k-points, spin-polarised, light settings): 85 s on 4 vCPUs (Intel Xeon).", "Together these used 1.8 vCPU-hours."]}}